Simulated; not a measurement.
{"material": "amorphous Zn₄₉Ga₂₅Zr₂₀In₆ oxide", "nominal_atomic_percent": {"Ga": 10.62, "In": 2.55, "O": 57.54, "Zn": 20.81, "Zr": 8.49}, "how_its_cells_were_made": "The learned potential PET-MAD-S 1.6 cooled 6 melts of about 99 atoms (starting temperature 3000 to 4100 K) at 66 to 90 K/ps, with its pressure corrected to DFT's, to 45% of their starting temperature, and then to 300 K in a few ps. VASP, in r²SCAN+rVV10 without spin, then relaxed each glass's atoms and volume at 0 K. Springs kept the hot anions from pairing. So fast a quench leaves more disorder than a real glass has, and the composition may really crystallise or unmix.", "cell": "Number 3 of 6. One cell's values scatter about the glass's.", "atoms_in_the_cell": {"Ga": 11, "In": 3, "O": 57, "Zn": 20, "Zr": 8}, "structure": {"method": "A learned potential's quench, last relaxed in r²SCAN+rVV10 by our DFT code.", "cubic_cell_side_angstrom": 10.757, "positions_angstrom": {"Ga": [[6.16, 8.77, 3.75], [4.02, 10.5, 4.27], [7.26, 6.7, 8.35], [0.48, 2.81, 2.41], [3.86, 9.6, 9.19], [2.25, 7.39, 8.87], [8.8, 1.11, 6.55], [8.68, 9.29, 8.55], [9.88, 0.59, 0.34], [6.46, 8.62, 10.56], [0.84, 10.15, 2.9]], "In": [[9.04, 8.91, 5.51], [6.23, 1.05, 8.82], [8.56, 0.58, 3.1]], "O": [[0.41, 4.68, 5.65], [7.05, 0.68, 6.78], [7.74, 9.67, 4.13], [6.36, 4.68, 2.08], [3.58, 6.9, 1.41], [0.93, 0.86, 10.72], [0.21, 6.49, 0.48], [0.5, 8.75, 1.79], [4.8, 10.54, 7.83], [5.96, 7.1, 9.63], [9.08, 2.11, 10.52], [5.02, 9.18, 5.17], [7.53, 7.92, 1.09], [3.15, 5.46, 6.33], [8.91, 10.18, 1.42], [9.34, 1.69, 4.84], [5.95, 7.0, 3.57], [3.68, 1.68, 1.5], [7.16, 2.99, 8.88], [1.61, 2.8, 3.86], [9.98, 4.07, 2.84], [5.93, 5.66, 7.31], [2.57, 3.05, 8.91], [2.81, 5.7, 9.49], [7.48, 8.25, 7.11], [4.04, 4.24, 3.58], [9.77, 2.42, 7.37], [1.39, 3.51, 0.97], [9.99, 7.19, 5.83], [5.28, 4.25, 10.36], [6.82, 3.32, 5.18], [1.46, 0.11, 7.7], [8.88, 7.52, 9.24], [1.08, 6.64, 7.74], [3.35, 0.66, 9.5], [1.46, 6.02, 3.53], [9.48, 10.19, 7.11], [2.1, 2.99, 6.41], [0.19, 4.44, 8.98], [4.82, 9.45, 0.06], [0.05, 9.82, 4.56], [3.71, 8.1, 7.97], [2.9, 0.41, 5.59], [10.67, 1.03, 2.38], [4.87, 2.45, 7.49], [2.25, 8.83, 9.99], [9.35, 6.83, 2.54], [9.95, 9.74, 9.93], [4.91, 1.46, 4.14], [7.49, 2.3, 2.48], [2.68, 9.96, 2.99], [8.31, 5.31, 4.51], [7.17, 9.92, 9.4], [8.46, 5.28, 7.78], [5.21, 9.88, 2.63], [8.43, 4.64, 10.71], [6.17, 1.5, 0.08]], "Zn": [[3.72, 8.86, 1.65], [1.17, 10.33, 5.95], [3.35, 2.24, 3.27], [1.58, 7.07, 1.84], [7.49, 6.23, 2.72], [9.98, 6.5, 7.8], [9.64, 5.21, 1.28], [0.99, 10.17, 9.37], [4.52, 6.01, 10.48], [5.86, 3.27, 3.47], [6.04, 9.53, 6.77], [5.77, 1.88, 5.86], [4.73, 5.82, 2.59], [5.5, 4.04, 8.42], [4.44, 6.76, 6.9], [5.2, 0.46, 1.27], [1.24, 5.03, 10.55], [8.43, 3.37, 3.97], [0.22, 2.68, 5.71], [7.32, 4.92, 6.12]], "Zr": [[2.38, 4.62, 4.68], [9.51, 8.21, 0.75], [10.21, 5.95, 4.32], [9.12, 3.51, 9.0], [3.09, 1.38, 7.47], [6.92, 3.35, 0.51], [1.82, 4.57, 7.76], [2.5, 2.05, 10.69]]}}, "density": {"method": "The volume that VASP's r²SCAN+rVV10 gave after the learned potential's quench.", "known_error": "It was 4% from the measured density (root mean square) in 45 oxide glasses and dense films.", "g_per_cm3": 5.42}, "thermal_conductivity": {"method": "Calculated by the harmonic theory of Allen and Feldman, in r²SCAN+rVV10 without spin, by our plane-wave PAW DFT code. That relaxed the cell's atoms again at its volume, to 0.003 eV/Å, and found its force constants by perturbation theory, at 500 eV and Γ. They were interpolated to 4×4×4 wavevectors, with the long-ranged forces of the Born charges. A mode's diffusivity sums its couplings to the others by the heat flux, and we gave that sum's delta function a Gaussian's standard deviation of 1 meV, which is four spacings of the lower half of the modes. The modes have Bose–Einstein statistics, and the structure is frozen at every temperature. Anharmonicity, the long free paths of sound waves, any electrons' heat and a film's interfaces are left out.", "known_error": "It usually reads low, and it failed its check on films. For about 55 bulk oxide glasses at room temperature, it gave a median 0.8 of the measured value, and 0.65 to 1.1 for eight in ten. About a quarter of those were measured as diffusivities, which we multiplied by our own heat capacities. For 19 oxide and nitride films the median was 0.8 too, but that range was 0.5 to 1.6, and it predicted the changes between one laboratory's films no better than assuming none. In–Zn and In–Ga–Zn oxides read 0.45 to 0.75, and no oxide of Hf or Zr could be checked. Other temperatures are nearly unchecked, and the cold values can be much lower still, as Si₃N₄'s was at 100 K.", "at_300_k_w_per_m_k": 0.814, "along_x_y_and_z_at_300_k_w_per_m_k": [0.873, 0.791, 0.779], "by_temperature_w_per_m_k": {"100 K": 0.451, "150 K": 0.598, "200 K": 0.698, "250 K": 0.767, "300 K": 0.814, "400 K": 0.872, "500 K": 0.904, "600 K": 0.923}}, "dielectric_response": {"method": "Perturbation theory in r²SCAN+rVV10 by our DFT code, on a shifted 2×2×2 mesh, with the ions' part from the harmonic modes at Γ. One soft mode can dominate that part in a cell.", "known_error": "These weren't themselves checked against measurements. In 356 oxide cells both constants were a median 2% above those of a method in VASP, whose static constant erred by about 25% against measured oxides. That one was 1.6 to 1.8 times too high for five of nine films with much La or Zr, and only 0.4 to 0.6 of the four highest measured constants, those of Nb₂O₅, SrTa₂O₆, LaLuO₃ and a bismuth borate.", "electronic_dielectric_constant": 4.03, "static_dielectric_constant": 13.8, "mean_born_charges_e": {"Ga": 2.91, "In": 3.27, "O": -2.17, "Zn": 2.13, "Zr": 4.93}}, "run_times": ["r²SCAN+rVV10 relaxation, perturbation theory with a field and Allen–Feldman sums in our DFT code (99 atoms): 626 s on 16 vCPUs (AMD EPYC)."]}